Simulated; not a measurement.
{"formula": "Bi7O5F11", "space_group": "C2", "property": "band gap under pressure", "method": {"name": "r²SCAN, from cells of slightly less and more volume with the shape and atoms relaxed, at 0 K", "program": "dft", "known_error": "In our tests of r²SCAN on nine mostly stiff crystals without moments, the gap's dE/d ln V was on average 1.0 eV from the measured one and its dE/dP 7 meV per GPa, though a soft crystal's error per GPa can be many times that."}, "notes": ["The slopes leave out spin–orbit coupling, which can change them.", "The remaining notes are on the crystal's structure and ground state.", "With spin–orbit coupling a gap in r²SCAN is usually too narrow, so it needn't be nearer the real one than the gap without."], "caution": "Some of these results are doubtful; see the notes after them.", "values": {"gap_slope_with_pressure_meV_per_GPa": -2.7, "gap_slope_with_log_volume_eV": 0.17, "least_direct_gap_slope_with_log_volume_eV": -0.46, "hydrostatic_bulk_modulus_GPa": 63.5}, "structure": {"cell": {"a": 13.547, "b": 5.536, "c": 9.178, "beta": 95.73}, "sites": [["Bi", "2a", 0, 0, 0], ["Bi", "4c", 0.0693, 0.6078, 0.7119], ["Bi", "4c", 0.1251, 0.0232, 0.4206], ["Bi", "4c", 0.193, 0.5953, 0.1392], ["O", "2b", 0, 0.8096, 0.5], ["O", "4c", 0.0573, 0.8233, 0.2257], ["O", "4c", 0.107, 0.7295, 0.9499], ["F", "2b", 0, 0.3037, 0.5], ["F", "4c", 0.0578, 0.3321, 0.2169], ["F", "4c", 0.1418, 0.972, 0.6918], ["F", "4c", 0.179, 0.2434, 0.981], ["F", "4c", 0.1894, 0.6587, 0.4643], ["F", "4c", 0.2439, 0.9671, 0.2419]], "relaxed_in": "r²SCAN", "starting_structure": "a measured one from the Crystallography Open Database"}, "ground_state": {"method": "r²SCAN", "program": "dft", "energy_above_hull_meV_per_atom": 0, "band_gap_eV": 4.53, "band_gap_with_spin_orbit_eV": 3.95, "magnetic_order": "none"}, "notes_on_the_results": {"notes": ["With 2% less and more volume (steps of 0.02 in ln V), and the shape and atoms relaxed, the pressure changes by +1.35 and −1.19 GPa, which is a bulk modulus of 63.5 GPa. Each 1% of volume changes a by 0.28%, b by 0.50% and c by 0.22%, and the angles too.", "The r²SCAN gap changes by −1 meV when squeezed and by +6 meV when stretched, so dE/d ln V is 0.17 eV and dE/dP is −2.7 meV per GPa. The two sides differ, so that slope is rough.", "The least direct gap changes by +12 meV when squeezed and by −7 meV when stretched, so its dE/d ln V is −0.46 eV and its dE/dP is 7.3 meV per GPa. The two sides differ, so that slope is rough.", "A slope of under 1 eV in the volume is within the method's error, so even its sign is unsure.", "The remaining notes are on the crystal's structure and ground state.", "Without spin–orbit coupling, a wide gap in r²SCAN of an oxide of Bi is typically within about 10% of the measured edge of absorption."]}, "run_times": {"this_property": ["r²SCAN relaxation in a fixed cell, 9 runs (23 atoms, 108 k-points): from 22 s (1 step) to 65 s (7 steps) on 16 vCPUs (AMD EPYC), summing to 6.8 min.", "r²SCAN single point with band energies, 3 runs (23 atoms, 30 k-points): from 15 s to 18 s (both of those: bands at 53 k-points) on 16 vCPUs (AMD EPYC), summing to 49 s.", "Together these used 2.0 vCPU-hours."]}}